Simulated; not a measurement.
{"formula": "YCu2Al", "space_group": "Fm-3m", "property": "Bader charges", "method": {"name": "r²SCAN, with Bader's analysis of the density", "program": "our DFT code", "known_error": "In our tests on over 100 crystals, our DFT code's and VASP's mean charges of an element differed by 0.01 e in the median, and by about 0.3 e at most, in perchlorates, where our DFT code's match a calculation with all the electrons."}, "notes": ["A Bader charge is not an oxidation state: in a salt it's usually smaller, and in an alloy it also counts how the atoms share the space.", "Our own script averages the atoms' charges, and gives any maximum of the density on a bond between two like atoms of a non-metal or metalloid to those atoms.", "Electrons between the atoms, as in an electride, count as an atom's unless the density has a maximum there."], "structure": {"cell": {"a": 6.422}, "sites": [["Y", "4a", 0, 0, 0], ["Cu", "8c", 0.25, 0.25, 0.25], ["Al", "4b", 0.5, 0.5, 0.5]], "relaxed_in": "r²SCAN", "starting_structure": "a guess, made by putting other elements into a known structure and scaling its cell"}, "values": {"mean_charges_e": {"Y": 1.55, "Cu": -0.98, "Al": 0.41}, "mean_basin_volumes_Å3": {"Y": 14.2, "Cu": 18.5, "Al": 15.1}}, "ground_state": {"method": "r²SCAN", "program": "our DFT code", "energy_above_hull_meV_per_atom": 53, "magnetic_order": "none"}, "notes_on_the_results": {"notes": ["The remaining notes are on the crystal's structure and ground state.", "Another structure of this formula, one from Alexandria in space group P6_3/mmc, lies 36 meV per atom below the crystal."]}, "run_times": {"this_property": ["Our DFT code, r²SCAN single point with Bader charges (4 atoms, 15×15×15 k-mesh): 20 s on 4 vCPUs (Intel Xeon)."]}}